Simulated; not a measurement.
{"formula": "Zr2AgC", "space_group": "R-3m", "property": "plasma frequency and Fermi velocity", "method": {"name": "r²SCAN", "program": "The DFT code and BoltzTraP2 26.3.1", "known_error": "In our tests on 28 metals, its plasma frequencies missed the measured ones by 13% in the median and were mostly too high, most of all in the magnets Fe and FeSn, at 1.7 and 2.6 times the measured."}, "notes": ["BoltzTraP2 interpolated the bands from 968 irreducible k-points. The sums over the Fermi surface are at 300 K, without spin–orbit coupling. The plasma frequency is Drude's, unscreened. All electrons are taken to have one mean free path λ, which isn't calculated. Correlations that make electrons heavier are left out.", "These are the figures of the magnetic order that is given, and can change much with that order."], "caution": "The crystal's structure or ground state is in some doubt; see the notes after the results.", "structure": {"cell": {"a": 3.319, "c": 21.893}, "sites": [["Zr", "6c", 0, 0, 0.2247], ["Ag", "3a", 0, 0, 0], ["C", "3b", 0, 0, 0.5]], "relaxed_in": "r²SCAN", "starting_structure": "a calculated one from the Alexandria database"}, "values": {"plasma_frequency_eV": 3.31, "rms_fermi_velocity_1e5_m_per_s": 3.48, "resistivity_times_mean_free_path_1e-16_ohm_m2": 17.3, "lowest_plasma_frequency_eV": 2.24, "highest_plasma_frequency_eV": 3.73, "resistivity_times_mean_free_path_along_best_axis_1e-16_ohm_m2": 14.3, "resistivity_times_mean_free_path_along_worst_axis_1e-16_ohm_m2": 29.5, "spin_polarisation_of_current_percent": -25}, "ground_state": {"method": "r²SCAN", "program": "dft", "energy_above_hull_meV_per_atom": 73, "magnetic_order": "ferromagnetic", "kind_of_order_is_decided_in_this_method": false}, "notes_on_the_results": {"notes": ["The plasma frequency is 3.73 eV in the ab plane and 2.24 along c, with a root mean square of 3.31.", "The resistivity times λ is 14.3 × 10⁻¹⁶ Ω m² in the ab plane and 29.5 along c, with a harmonic mean of 17.3.", "The mean plasma frequency is 2.03 eV for the majority spin and 2.62 eV for the minority spin, which add in squares. In these sums the two spins have 0.13 and 0.47 states per eV and atom, with root-mean-square velocities of 4.63 and 3.10 × 10⁵ m/s. With one relaxation time, the current's spin polarisation is 25%, in favour of the minority spin.", "The remaining notes are on the crystal's structure and ground state.", "Another structure of this formula, one from OQMD in space group Cmcm, lies 71 meV per atom below the crystal.", "The magnetic order is undecided, since a rougher run with opposed spins, which are slight within the atomic spheres, ended near or below parallel spins and wasn't followed up. DFT often gives a metal weak moments that the real one lacks, so this one's may not be real."]}, "run_times": {"this_property": ["r²SCAN single point with band energies, 5 runs (4 atoms, 3,200 k-points, spin-polarised): from 8 s (bands at 320 k-points) to 39 s (bands at 968 k-points) on 16 vCPUs, summing to 89 s.", "BoltzTraP2, band interpolation and Boltzmann transport, 3 runs (4 atoms, 7 bands): from 6 s (132 irreducible k-points) to 9 s (968 irreducible k-points) on 4 vCPUs (AMD EPYC), summing to 22 s.", "Together these used 25 vCPU-minutes."]}}